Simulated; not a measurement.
{"material": "amorphous SiO₂/largely crystalline HfO₂ with an oxide layer of 75% P and 25% In", "family": "dipole layers between amorphous silica and largely crystalline hafnia", "design": {"dopant": "P", "codopant": "In", "share": 25}, "added_cations_1e14_per_cm2": {"In": 1.81, "P": 5.44}, "method": "Learned potentials made this structure. NEP89 quenched the two films, and PET-MAD relaxed them, and then, with every mass set to 25 u, melted the middle of the stack at 5000 K, held it at 3200 K for 4.5 ps, cooled it to 1400 K in 9 ps and then to 100 K, and relaxed it. r²SCAN at 500 eV (PAW, Γ point, dipole correction) then relaxed it for up to 12 steps, towards 0.12 eV/Å. Atoms tagged 0 stayed where the potentials put them, and those tagged 2 moved as one body. The undoped stacks' and crystalline oxides' values were calculated beforehand in the DFT code, with the same PAW files. A threshold shift is the vacuum step of a blank, which is the same stack with a layer of HfO₂, less this stack's. In trials with P alone, no chain of bonds joined the silica to the hafnia in 3 of 16 cells. The shift of such a cell is that of two separate faces with the oxide between them, and not of a bonded gate stack.", "check_against_measurements": "This method missed its check: for six elements, differences between mean shifts were 0.32 V off, where 0.25 was allowed and predicting no change gives 0.44. That supports a large change's direction, and not its size. The other quantities are unchecked. No measured shift was compared for In. No measured shift was compared for P.", "limits": "There is no silicon channel, gate metal or fixed charge, and the layer was put at the interface by hand. The potentials have no explicit long-range electrostatics. PET-MAD's energies favour large dipoles more than r²SCAN's do, so it probably exaggerates differences between layers. The slab's free faces can set its gap. The melt's height is fixed by an assumed volume for each oxide, which the added thickness mostly repeats.", "note": "This is one small glass. Its step scatters from glass to glass by 0.6 to 1.2 V, depending on the layer, so only the mean of many is a prediction. A state's shares are as the DFT code divides it among the atoms, and another division would give other shares.", "zero_of_the_shifts": "The blank only adds HfO₂ to HfO₂, which should shift nothing, yet its vacuum step lies 0.26 ± 0.05 V from that of the stack with no layer, for an unknown cause. So the zero of these shifts is unsure by about that much, and those from the blank were mostly more negative than the measured ones.", "threshold_shift_of_all_cells_V": {"mean": -0.354, "standard_error": 0.098, "cells": 124, "mean_from_the_stack_with_no_layer": -0.081}, "r2SCAN": {"vacuum_step_hafnia_less_silica_eV": -0.828, "slab_gap_eV": 3.487, "highest_filled_state_shares": {"O": 0.95, "Si": 0.0, "Hf": 0.03, "P": 0.01, "In": 0.01}, "lowest_empty_state_shares": {"O": 0.5, "Si": 0.0, "Hf": 0.04, "P": 0.03, "In": 0.42}, "threshold_shift_V": -0.586, "largest_force_left_eV_per_angstrom": 0.108, "dopants": {"In": {"effective_coordination_number": 4.71, "oxygen_bond_angstrom": 2.114, "share_of_its_oxygens_on_Si": 0.0, "share_of_its_oxygens_on_Hf": 0.44}, "P": {"effective_coordination_number": 3.94, "oxygen_bond_angstrom": 1.538, "share_of_its_oxygens_on_Si": 0.13, "share_of_its_oxygens_on_Hf": 0.61}}, "Si_O_Si_bridges": 46, "oxygens_on_one_Si": 4, "O_O_bonds": 0}, "structure_from_the_learned_potentials": {"cell_angstrom": [10.5, 10.5, 30.0], "elements": "O O O O O Si Si O Si Si Si O Si Si O O O Si O Si Si O O Si Si Si O O O O O Si O O O O O O O O Si O O O Si O O O O O O O O Si O O O Si Si O Si Si Si O Si O Si O O O O O Hf O O O Hf O Hf O O O O O O O Hf O O O Hf Hf O O O O Hf O O O O O O Hf Hf O Hf O Hf O O Hf O O Hf Hf O O Hf O Hf O Hf O Hf O Hf O O Hf O Hf O O Hf O O O O O O O Hf Hf O O P O O P O O O P O O In O O O O P O In O O P P O O", "tags": "10101100000011110010110100110001001100111010000101011100101101001011011021122222121211221221222121211111111222211122211221121112221212122121121111111111111111111111111111", "positions_angstrom": [[9.756, 7.302, 10.697], [6.463, 9.793, 5.242], [8.221, 5.524, 12.132], [7.145, 3.904, 5.623], [5.386, 4.621, 11.579], [9.368, 0.721, 9.019], [5.062, 9.721, 6.08], [4.737, 3.018, 6.166], [2.286, 0.317, 6.16], [1.471, 7.931, 7.429], [6.609, 5.971, 8.515], [3.157, 4.156, 7.896], [1.733, 5.544, 13.05], [9.578, 5.782, 11.278], [1.206, 8.043, 9.021], [2.95, 4.471, 12.854], [5.326, 6.929, 8.141], [5.747, 4.28, 6.358], [1.206, 5.288, 14.591], [3.699, 2.698, 7.356], [0.231, 8.534, 10.21], [4.088, 2.52, 11.286], [3.79, 0.089, 5.524], [3.854, 4.111, 11.534], [8.681, 3.822, 6.191], [6.807, 9.943, 8.509], [9.919, 9.883, 9.777], [3.884, 8.249, 11.104], [4.597, 8.189, 5.97], [6.177, 4.528, 7.909], [0.676, 4.201, 8.535], [3.677, 1.703, 9.941], [8.748, 3.639, 7.811], [8.982, 10.395, 5.303], [1.215, 8.887, 11.437], [6.763, 6.14, 10.129], [1.889, 9.407, 6.871], [8.011, 6.479, 7.794], [9.774, 2.133, 9.724], [7.73, 0.674, 9.031], [2.151, 3.916, 9.143], [4.516, 2.015, 8.575], [4.986, 8.67, 14.464], [9.978, 0.842, 7.519], [9.97, 1.032, 5.903], [5.452, 10.163, 7.619], [8.366, 7.775, 5.48], [2.189, 2.338, 9.63], [2.732, 6.909, 7.176], [3.004, 9.635, 13.13], [0.962, 0.732, 5.296], [2.34, 7.023, 12.9], [3.833, 0.131, 10.194], [2.596, 8.43, 12.127], [9.45, 2.54, 5.544], [2.49, 1.681, 7.033], [6.186, 6.422, 13.06], [7.912, 9.303, 5.821], [4.872, 9.524, 10.795], [6.161, 9.241, 9.846], [9.066, 6.73, 6.535], [6.647, 5.652, 11.681], [4.341, 6.862, 6.831], [4.889, 5.607, 5.926], [4.552, 9.916, 13.58], [9.337, 5.275, 5.853], [9.748, 3.615, 9.056], [5.434, 10.077, 12.226], [0.046, 7.358, 6.865], [2.869, 4.741, 10.36], [9.312, 4.716, 10.112], [7.828, 9.237, 7.455], [9.639, 9.421, 23.218], [0.179, 2.217, 18.745], [3.424, 3.91, 18.952], [0.252, 0.672, 22.939], [6.97, 7.671, 24.309], [5.819, 2.421, 24.748], [4.379, 2.42, 23.229], [3.011, 9.413, 24.691], [8.899, 7.857, 18.864], [0.567, 5.922, 24.754], [9.894, 4.257, 16.041], [5.819, 5.925, 24.748], [5.908, 0.798, 19.199], [3.027, 1.125, 18.794], [6.971, 4.172, 24.314], [3.01, 5.916, 24.702], [1.775, 9.156, 20.371], [0.252, 4.17, 22.942], [9.636, 2.422, 23.221], [3.408, 7.737, 20.624], [2.974, 0.67, 22.743], [5.499, 4.17, 22.932], [3.01, 2.412, 24.707], [4.166, 9.563, 21.172], [9.638, 5.922, 23.217], [6.93, 9.49, 20.851], [0.567, 2.419, 24.758], [6.142, 7.976, 17.222], [7.643, 6.002, 17.335], [5.897, 4.09, 17.877], [8.653, 4.037, 18.701], [7.467, 0.807, 20.376], [7.897, 4.034, 16.889], [5.223, 6.216, 15.296], [5.835, 6.268, 18.364], [5.5, 7.668, 22.923], [4.382, 5.918, 23.228], [2.977, 7.658, 22.743], [8.258, 2.425, 24.686], [0.245, 7.776, 20.003], [2.491, 1.009, 15.695], [9.42, 6.159, 21.028], [1.719, 7.667, 24.328], [1.717, 4.166, 24.334], [8.227, 4.171, 22.729], [4.639, 0.797, 14.486], [5.045, 2.509, 19.272], [8.227, 0.676, 22.729], [6.968, 0.672, 24.312], [1.802, 6.435, 20.286], [2.802, 0.458, 20.633], [8.258, 9.422, 24.679], [2.652, 4.535, 20.648], [4.061, 2.365, 21.041], [7.861, 7.829, 20.673], [2.974, 4.159, 22.75], [0.568, 9.419, 24.755], [4.384, 9.418, 23.22], [9.593, 9.033, 21.084], [1.719, 0.668, 24.33], [1.368, 1.96, 20.958], [0.255, 7.672, 22.934], [8.136, 4.428, 20.502], [5.819, 9.421, 24.742], [8.259, 5.925, 24.681], [9.43, 2.508, 20.944], [8.229, 7.669, 22.726], [6.751, 2.868, 20.454], [6.894, 5.994, 20.159], [5.497, 0.672, 22.927], [8.184, 7.91, 16.817], [4.396, 8.006, 16.217], [2.259, 7.925, 15.955], [4.309, 10.077, 16.666], [4.0, 0.874, 15.931], [8.035, 9.938, 16.65], [4.534, 2.156, 16.633], [8.749, 0.663, 17.238], [0.655, 4.171, 20.2], [1.075, 5.922, 16.973], [0.415, 5.376, 12.123], [6.58, 6.136, 14.573], [8.647, 0.559, 18.787], [4.115, 5.83, 21.162], [1.476, 1.421, 17.403], [1.846, 3.663, 16.392], [7.152, 4.746, 14.907], [7.573, 7.242, 14.949], [10.174, 7.765, 16.055], [0.811, 4.726, 15.979], [1.049, 8.107, 18.124], [3.9, 4.242, 16.88], [4.867, 7.66, 19.388], [3.993, 6.22, 17.396], [0.289, 2.689, 20.162], [1.014, 7.538, 16.727], [8.067, 1.969, 16.768], [10.202, 0.576, 16.76]]}, "structure_after_r2SCAN": {"cell_angstrom": [10.5, 10.5, 30.0], "elements": "O O O O O Si Si O Si Si Si O Si Si O O O Si O Si Si O O Si Si Si O O O O O Si O O O O O O O O Si O O O Si O O O O O O O O Si O O O Si Si O Si Si Si O Si O Si O O O O O Hf O O O Hf O Hf O O O O O O O Hf O O O Hf Hf O O O O Hf O O O O O O Hf Hf O Hf O Hf O O Hf O O Hf Hf O O Hf O Hf O Hf O Hf O Hf O O Hf O Hf O O Hf O O O O O O O Hf Hf O O P O O P O O O P O O In O O O O P O In O O P P O O", "tags": "10101100000011110010110100110001001100111010000101011100101101001011011021122222121211221221222121211111111222211122211221121112221212122121121111111111111111111111111111", "positions_angstrom": [[9.721, 7.345, 10.683], [6.463, 9.793, 5.242], [8.203, 5.552, 12.138], [7.145, 3.904, 5.623], [5.349, 4.791, 11.75], [9.356, 0.743, 9.016], [5.062, 9.721, 6.08], [4.737, 3.018, 6.166], [2.286, 0.317, 6.16], [1.471, 7.931, 7.429], [6.609, 5.971, 8.515], [3.157, 4.156, 7.896], [1.707, 5.694, 13.046], [9.554, 5.829, 11.278], [1.192, 8.049, 9.014], [2.891, 4.584, 12.865], [5.326, 6.929, 8.141], [5.747, 4.28, 6.358], [1.152, 5.6, 14.586], [3.699, 2.698, 7.356], [0.214, 8.559, 10.197], [4.11, 2.646, 11.273], [3.79, 0.089, 5.524], [3.842, 4.228, 11.573], [8.681, 3.822, 6.191], [6.807, 9.943, 8.509], [9.896, 9.898, 9.755], [3.916, 8.365, 11.144], [4.597, 8.189, 5.97], [6.177, 4.528, 7.909], [0.676, 4.201, 8.535], [3.678, 1.781, 9.959], [8.748, 3.639, 7.811], [8.982, 10.395, 5.303], [1.21, 8.945, 11.398], [6.749, 6.13, 10.118], [1.889, 9.407, 6.871], [8.011, 6.479, 7.794], [9.761, 2.152, 9.725], [7.72, 0.695, 9.0], [2.155, 3.969, 9.154], [4.516, 2.015, 8.575], [5.04, 9.255, 14.478], [9.978, 0.842, 7.519], [9.97, 1.032, 5.903], [5.452, 10.163, 7.619], [8.366, 7.775, 5.48], [2.192, 2.401, 9.651], [2.732, 6.909, 7.176], [2.946, 9.818, 13.068], [0.962, 0.732, 5.296], [2.354, 7.151, 12.882], [3.771, 0.199, 10.161], [2.596, 8.558, 12.115], [9.45, 2.54, 5.544], [2.49, 1.681, 7.033], [6.282, 6.842, 12.914], [7.912, 9.303, 5.821], [4.858, 9.655, 10.792], [6.151, 9.3, 9.867], [9.066, 6.73, 6.535], [6.639, 5.792, 11.71], [4.341, 6.862, 6.831], [4.889, 5.607, 5.926], [4.446, 10.331, 13.492], [9.337, 5.275, 5.853], [9.744, 3.637, 9.065], [5.358, 10.403, 12.149], [0.046, 7.358, 6.865], [2.884, 4.82, 10.35], [9.318, 4.75, 10.114], [7.828, 9.237, 7.455], [9.438, 10.112, 23.215], [-0.022, 2.891, 18.702], [3.365, 4.626, 18.953], [0.05, 1.362, 22.935], [6.769, 8.361, 24.306], [5.618, 3.112, 24.745], [4.178, 3.11, 23.225], [2.81, 10.103, 24.687], [8.759, 8.473, 18.825], [0.366, 6.612, 24.751], [9.736, 4.814, 16.04], [5.618, 6.615, 24.745], [5.694, 1.476, 19.304], [2.859, 1.803, 18.768], [6.77, 4.862, 24.311], [2.808, 6.606, 24.699], [1.596, 9.842, 20.299], [0.051, 4.86, 22.938], [9.435, 3.112, 23.218], [3.216, 8.412, 20.581], [2.772, 1.36, 22.74], [5.298, 4.86, 22.929], [2.809, 3.102, 24.704], [3.984, 10.214, 21.153], [9.436, 6.612, 23.214], [6.731, 10.106, 20.846], [0.366, 3.109, 24.755], [5.983, 8.527, 17.191], [7.452, 6.582, 17.314], [5.772, 4.615, 17.846], [8.488, 4.692, 18.706], [7.286, 1.431, 20.437], [7.752, 4.606, 16.883], [5.101, 6.821, 15.071], [5.623, 6.838, 18.323], [5.299, 8.358, 22.92], [4.181, 6.608, 23.224], [2.776, 8.348, 22.739], [8.057, 3.116, 24.683], [0.096, 8.447, 19.955], [2.217, 1.567, 15.605], [9.23, 6.815, 21.029], [1.518, 8.357, 24.324], [1.516, 4.857, 24.331], [8.026, 4.862, 22.726], [4.304, 1.28, 14.262], [4.955, 3.236, 19.378], [8.025, 1.366, 22.726], [6.766, 1.362, 24.308], [1.602, 7.1, 20.327], [2.632, 1.123, 20.596], [8.057, 10.112, 24.676], [2.524, 5.195, 20.644], [3.822, 3.117, 21.06], [7.719, 8.485, 20.651], [2.773, 4.85, 22.747], [0.367, 10.11, 24.752], [4.183, 10.108, 23.217], [9.414, 9.688, 21.058], [1.518, 1.358, 24.326], [1.121, 2.488, 20.914], [0.054, 8.362, 22.93], [7.999, 5.121, 20.499], [5.618, 10.112, 24.738], [8.058, 6.616, 24.678], [9.252, 3.2, 20.932], [8.028, 8.36, 22.723], [6.601, 3.553, 20.527], [6.71, 6.672, 20.116], [5.296, 1.362, 22.923], [8.039, 8.464, 16.78], [4.275, 8.547, 16.138], [2.117, 8.452, 15.881], [4.065, 10.644, 16.509], [3.732, 1.416, 15.74], [7.834, 10.502, 16.72], [4.344, 2.709, 16.335], [8.573, 1.22, 17.294], [0.55, 4.775, 20.212], [0.95, 6.462, 16.908], [0.409, 5.469, 12.108], [6.502, 6.676, 14.49], [8.44, 1.167, 18.846], [3.956, 6.53, 21.149], [1.296, 1.997, 17.395], [1.65, 4.148, 16.53], [7.036, 5.29, 14.908], [7.486, 7.78, 14.89], [10.033, 8.312, 16.039], [0.674, 5.209, 16.006], [0.952, 8.637, 18.077], [3.765, 4.687, 16.828], [4.45, 8.242, 19.134], [3.906, 6.682, 17.18], [0.11, 3.315, 20.131], [0.889, 8.078, 16.676], [7.944, 2.54, 16.798], [10.031, 1.065, 16.855]]}, "run_times": ["melt and quench of 2 cells with the learned potential PET-MAD, 64 runs (170 atoms): 2,141 to 4,055 s each on 4 vCPUs (AMD EPYC, Intel Xeon).", "r²SCAN relaxation, 128 runs (170 atoms): 120 to 1,456 s each on 16 vCPUs (AMD EPYC, Intel Xeon).", "HSE06 single point, 4 runs (170 atoms): 403 to 1,291 s each on 16 vCPUs (AMD EPYC, Intel Xeon)."]}